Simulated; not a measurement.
{"formula": "Fe4Al11", "space_group": "P-1", "property": "relaxed structure and formation energy", "method": {"name": "r²SCAN", "program": "dft", "known_error": "On magnetic metals in our tests, it missed measured formation enthalpies by 0.08 eV per atom and volumes by 2% on average. Its competing phases and elements may have used one too. Put on one zero, their energies agreed within 0.13 meV per atom in nine of ten, but about one magnetic run in fifty ended in another state."}, "notes": ["A learned potential took the relaxation's first steps, and DFT finished it. No distortion of lower symmetry was looked for, except any that an order of spins or orbitals brings, so the crystal may be unstable against one.", "The hull is built from a list of measured and predicted phases of these elements, in the same method. Most of those were relaxed by a learned potential and then loosely by DFT, which in a few left the potential's cell as it was.", "In our tests the cohesive energies of 22 transition metals missed by 0.4 eV per atom on average, and a compound carries its elements' errors in proportion.", "The states at the Fermi level are averaged over about 0.1 eV.", "A label such as Fe1 counts that element's sites, in the structure's order.", "The formation energy is relative to ferromagnetic bcc Fe and fcc Al.", "Our list of phases has no other structure of this formula, so none was compared.", "r²SCAN puts the magnetic metals Cr, Fe and Co too low in energy beside many of their compounds, so one that has been made can seem unstable, most of all where that element is among its competing phases. In our tests, the formation energies of CoSb, Co₂P, Zr₂Co, HfCo₂, FeGe, FeSi and Cr₃Si lay about 0.1 to 0.2 eV per atom above measured ones, but those of Pt's alloys with Cr or Fe (CrPt₃, FePt, FePt₃ and Fe₃Pt) lay about as far below.", "r²SCAN can give a metal moments that are too large, or that the real one lacks, and can choose the wrong order."], "caution": "Some of these results are doubtful; see the notes after them.", "values": {"formation_energy_eV_per_atom": -0.207, "energy_above_hull_meV_per_atom": 24, "cohesive_energy_eV_per_atom": 4.08, "band_gap_eV": 0.0, "states_at_fermi_level_per_eV_per_atom": 0.19, "unenhanced_sommerfeld_coefficient_mJ_per_K2_per_mol_of_atoms": 0.45, "density_g_per_cm3": 4.25, "volume_Å3_per_atom": 13.56, "magnetic_order": "ferromagnetic", "kind_of_order_is_decided_in_this_method": false, "net_moment_μB_per_formula_unit": 3.03, "dimensions_of_bonding": 3, "is_polar": false, "nearest_neighbours_Å": {"Fe–Al": 2.33}, "neighbours": {"Fe1": "10 Al at 2.35 to 2.75 Å", "Fe2": "10 Al at 2.33 to 2.69 Å", "Al1": "2 Fe at 2.33 Å (180° apart) and 10 Al at 2.71 to 2.85 Å [distorted icosahedron]", "Al2": "3 Fe (1 at 2.35, 1 at 2.47 and 1 at 2.75 Å) and 8 Al at 2.56 to 3.08 Å", "Al3 and Al6": "4 Fe at 2.51 to 2.70 Å and 8 Al at 2.62 to 3.08 Å", "Al4": "4 Fe at 2.47 to 2.58 Å and 7 Al at 2.59 to 2.94 Å", "Al5": "4 Fe at 2.49 to 2.68 Å and 7 Al at 2.56 to 2.94 Å"}, "shortest_distances_of_other_pairs_Å": {"Fe–Fe": 3.04}, "lowest_mixture_of_other_formulas": [{"formula": "Fe4Al13", "space_group": "C2/m", "share_of_atoms": 0.68, "formation_energy_eV_per_atom": -0.221, "structure_is_from": "the Materials Project"}, {"formula": "FeAl2", "space_group": "I4/mmm", "share_of_atoms": 0.32, "formation_energy_eV_per_atom": -0.251, "structure_is_by_analogy": true}], "energy_above_that_mixture_meV_per_atom": 24}, "structure": {"cell": {"a": 4.967, "b": 4.97, "c": 8.656, "alpha": 75.23, "beta": 89.34, "gamma": 79.89}, "sites": [["Fe", "2i", 0.2934, 0.846, 0.6006], ["Fe", "2i", 0.3301, 0.6174, 0.1313], ["Al", "1a", 0, 0, 0], ["Al", "2i", 0.0458, 0.8253, 0.3228], ["Al", "2i", 0.1569, 0.5322, 0.87], ["Al", "2i", 0.1938, 0.2704, 0.3733], ["Al", "2i", 0.4359, 0.3279, 0.6284], ["Al", "2i", 0.4841, 0.1127, 0.1249]], "relaxed_in": "r²SCAN", "before_relaxation": {"source": "a guess, made by putting other elements into another crystal's structure, and relaxing or resizing it with learned potentials", "space_group": "P-1", "cell": {"a": 4.976, "b": 4.985, "c": 8.62, "alpha": 74.68, "beta": 89.22, "gamma": 79.07}, "sites": [["Fe", "2i", 0.2937, 0.8485, 0.6024], ["Fe", "2i", 0.3345, 0.6146, 0.1312], ["Al", "1a", 0, 0, 0], ["Al", "2i", 0.0539, 0.8234, 0.3248], ["Al", "2i", 0.157, 0.5343, 0.8717], ["Al", "2i", 0.1937, 0.2709, 0.3716], ["Al", "2i", 0.4267, 0.3322, 0.6277], ["Al", "2i", 0.4848, 0.1115, 0.1252]]}}, "notes_on_the_results": {"notes": ["The relaxed crystal is itself among the listed phases, one built by analogy with a form of Mn₄Al₁₁.", "The magnetic order is undecided, since the lowest states are too close to rank with confidence.", "Its electrons could fill whole bands, but these overlap the next by at least 0.94 eV."]}, "run_times": {"relaxation_and_ground_state": ["The learned potential PET-OMat, first guess at the structure, which DFT may not use (15 atoms): 8 s on 4 vCPUs (AMD EPYC).", "r²SCAN single point (15 atoms, 48 k-points, spin-polarised): 17 s on 4 vCPUs (AMD EPYC).", "r²SCAN single point, 33 runs: from 7 s (15 atoms, 240 k-points, light settings) to 82 s (30 atoms, 250 k-points, spin-polarised) on 16 vCPUs (AMD EPYC), summing to 12 min.", "r²SCAN relaxation, 6 runs (spin-polarised): from 27 s (15 atoms, 196 k-points, 7 steps) to 53 s (15 atoms, 480 k-points, 4 steps) on 16 vCPUs (AMD EPYC), summing to 3.9 min.", "r²SCAN single point, 12 runs (spin-polarised, light settings): from 33 s to 8.0 min (both of those: 30 atoms, 128 k-points) on 16 vCPUs (AMD EPYC), summing to 33 min.", "r²SCAN single point with band energies, 2 runs (15 atoms, 500 k-points, spin-polarised): 28 s (bands at 46 k-points) and 56 s (bands at 621 k-points) on 16 vCPUs (AMD EPYC).", "Together these used 13 vCPU-hours."]}}